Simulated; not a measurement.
{"formula": "LiBaAlP2", "space_group": "C2/m", "property": "spin–orbit splittings at the band edges", "method": {"name": "r²SCAN with spin–orbit coupling", "program": "dft", "known_error": "In our tests on 11 semiconductors with no atom heavier than tellurium, r²SCAN's split-off energies were typically 5% under the measured ones (in Carrier and Wei, arXiv:cond-mat/0403409), while its gaps are usually too narrow, and its spin splittings have had only one test against measurement (Sakano et al., arXiv:1205.3005)."}, "notes": ["The bands, and so the gap, were made self-consistent with spin–orbit coupling, with no atom moved.", "The crystal has an inversion, which with time reversal keeps every level twofold, so no band's spins are split.", "Coordinates of k are in the reciprocal axes of the conventional cell."], "values": {"r²SCAN_gap_without_the_coupling_eV": 1.1, "r²SCAN_gap_with_the_coupling_eV": 1.09, "valence_top_at": "near k = (0.56, 0, −0.16)", "conduction_bottom_at": "zone-boundary point k = (1, 0, 0)", "valence_spin_splitting_meV": 0, "valence_spin_splitting_coefficient_α_eV_Å": 0, "conduction_spin_splitting_meV": 0, "conduction_spin_splitting_coefficient_α_eV_Å": 0}, "structure": {"cell": {"a": 13.08, "b": 4.068, "c": 9.894, "beta": 122.26}, "sites": [["Li", "4i", 0.151, 0, 0.4339], ["Ba", "4i", 0.3233, 0, 0.8553], ["Al", "4i", 0.4686, 0, 0.3274], ["P", "4i", 0.0525, 0, 0.8285], ["P", "4i", 0.3391, 0, 0.4252]], "relaxed_in": "r²SCAN", "starting_structure": "a calculated one from the Alexandria database"}, "ground_state": {"method": "r²SCAN", "program": "dft", "energy_above_hull_meV_per_atom": 0, "magnetic_order": "none"}, "notes_on_the_results": {"notes": ["Without the coupling, neither edge is a threefold level that lies clear of the other bands, so no split-off energy is given.", "The remaining notes are on the crystal's structure and ground state.", "At its size, the gap in r²SCAN is typically 20 to 40% too narrow, by our tests, and can be under half the real one."]}, "run_times": {"this_property": ["r²SCAN+SOC single point with band energies (10 atoms, 48 k-points, with a search for the band edges over many further k-points): 13 s on 16 vCPUs (AMD EPYC)."]}}